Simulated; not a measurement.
{"formula": "BaLa4Mn5O15", "space_group": "C2/m", "property": "magnetic ground state among collinear orders", "method": {"name": "r²SCAN+U (U = 1.7 eV on Mn)", "program": "dft", "known_error": "On oxides and halides with a U in our tests, it told rightly whether a magnet has a net moment or is an antiferromagnet in 158 of 184, missed measured ordered moments by 0.3 μB on average, and gave an order to 10 of 11 that really have none. Its competing phases and elements may have used any of our builds. Put on one zero, their energies agreed within 0.13 meV per atom in nine of ten, but about one magnetic run in fifty ended in another state."}, "notes": ["The moments are spins alone, and a site's is that within a sphere whose radius is about 0.4 of its atom's shortest bond.", "A label such as Mn1 counts that element's sites, in the structure's order.", "The polarisation is averaged over about 0.1 eV."], "caution": "Some of these results are doubtful; see the notes after them.", "values": {"magnetic_order": "ferromagnetic", "kind_of_order_is_decided_in_this_method": false, "net_moment_μB_per_formula_unit": 19.0, "magnetisation_T": 0.74, "site_moments_μB": {"Mn1": 3.32, "Mn2": 3.28, "Mn3": 3.36}, "spin_polarisation_at_fermi_level_percent": 100, "whole_band_gap_of_the_insulating_spin_eV": 3.67, "list_of_orders": [{"order": "parallel spins", "energy_meV_per_magnetic_atom": 0}, {"order": "spins opposed in none of the Mn2–Mn3 pairs at 3.88 Å, 1/4 of the Mn2–Mn2 pairs at 3.90 Å and 1/4 of the Mn1–Mn3 pairs at 3.91 Å", "energy_meV_per_magnetic_atom": 68}, {"order": "spins opposed in all of the Mn2–Mn3 pairs at 3.88 Å, all of the Mn2–Mn2 pairs at 3.90 Å and none of the Mn1–Mn3 pairs at 3.91 Å", "energy_meV_per_magnetic_atom": 96}, {"order": "spins opposed in all of the Mn2–Mn3 pairs at 3.88 Å, all of the Mn2–Mn2 pairs at 3.90 Å and all of the Mn1–Mn3 pairs at 3.91 Å", "energy_meV_per_magnetic_atom": 484}]}, "structure": {"cell": {"a": 16.58, "b": 5.531, "c": 6.773, "beta": 105.8}, "sites": [["Ba", "2a", 0, 0, 0], ["La", "4i", 0.2008, 0, 0.7973], ["La", "4i", 0.4013, 0, 0.5934], ["Mn", "2c", 0, 0, 0.5], ["Mn", "4i", 0.2013, 0, 0.2997], ["Mn", "4i", 0.3997, 0, 0.1007], ["O", "2b", 0, 0.5, 0], ["O", "4f", 0.25, 0.25, 0.5], ["O", "4i", 0.1038, 0, 0.4088], ["O", "4i", 0.3043, 0, 0.2181], ["O", "8j", 0.0504, 0.2568, 0.6899], ["O", "8j", 0.1587, 0.2546, 0.0976]], "relaxed_in": "r²SCAN+U (U = 1.7 eV on Mn)", "starting_structure": "a calculated one from the Alexandria database"}, "ground_state": {"method": "r²SCAN+U", "program": "dft", "energy_above_hull_meV_per_atom": 11}, "notes_on_the_results": {"notes": ["By their coarse meshes of k-points, the list's energies can be several meV off.", "The pairs that O bridges at over 140° are Mn–O–Mn at 3.88 Å (173°) and 3.91 Å (172 to 180°).", "This is the lowest state found from 27 collinear starts. The list's distances and energies, per Mn, are from rougher runs with fewer k-points, on the structure relaxed from parallel spins. With the two compared states relaxed and with the full k-points, the best other state of short period (spins opposed in none of the Mn2–Mn3 pairs at 3.88 Å, half of Mn2–Mn2 at 3.90 Å and half of Mn1–Mn3 at 3.91 Å) lies 88 meV per Mn higher. An order that turns over less often, as with two layers up and two down, or unevenly, as with one spin in four, lies closer to parallel spins, at +68 meV per Mn in the rougher runs, but isn't counted as the best other state. At least one more order whose period is longer than the shortest in its direction lies closer too, and isn't counted either. The list leaves out further states, from +120 up.", "The best other state, which lay at +120 meV per Mn in the rougher runs, has relaxed into a structure that differs from the ground state's by a strain of up to 1.1% and shifts of up to 0.33 Å. A start with parallel spins that is relaxed from there reaches no clearly lower form.", "The electrons with a U may settle in several states, and this is the lowest that a search found in this cell.", "It is a half-metal, with its gap in the minority spin.", "The crystal comes out as a metal with its U, which suits insulators: a U favours moments, and an order of charges or orbitals that would open a gap can be missed."]}}